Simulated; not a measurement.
{"step": "Ta((CH3)3CN)(N(CH3)2)2(NH)* → Ta((CH3)3CN)(HN(CH3)2)(N(CH3)2)N*", "face": "ε-TaN(10-11)", "about": "Part of a network of reactions for the thermal atomic layer deposition of TaN on itself. The slab was cut from the crystal at rev-vdW-DF2's lattice (a = 5.210, c = 2.913 Å), and is 9.2 Å thick, with its lowest 58% of atoms held and N outermost. In rev-vdW-DF2 it had the lowest surface energy of 12 endings with the film's own formula, of 4 low-index faces that aren't polar, each in its smallest cell. In rev-vdW-DF2's tests of this slab with Cl, CO and an adatom, a finer k-mesh than the energies' moved an energy of adsorption by up to 0.02 eV (0.7%), a wider cell (where the site was the same) by 0.006 eV (0.3%), and more held layers by 0.03 eV (1.1%), where the percentages are of those energies' mean size. Vibrations are taken on a rigid slab, so by the reduced mass the stretch of a bond to one of its N, other than H's, can be a quarter or more too low. The film is taken to be this form of the crystal, though it may grow in another, or be amorphous.", "method": "Plane-wave PAW DFT in our DFT code. rev-vdW-DF2 made the structures and vibrations, from starts that learned potentials proposed, and r²SCAN+rVV10, optB88-vdW and RPBE are single points on those structures. optB88-vdW is close kin to rev-vdW-DF2, so their agreement shows little, and RPBE has no dispersion, so it binds large fragments too weakly. A star marks what is adsorbed. Each fragment is alone in its cell on a clean face, where a film that grows is crowded and rough. Energies are electronic, with no zero-point energy unless they say so. The slab is Ta84N84, with its lowest 98 atoms held, in a cell of 1.96 nm² by 27.5 Å, with a dipole correction. Its k-mesh is 2×2 shifted for structures and 2×2 shifted for energies, which are extrapolated from a Gaussian smearing of 0.2 eV. Each energy had a search for lower electronic states. rev-vdW-DF2's also tested for a magnet, and the other methods have spin only where it found one. Wavenumbers are with the slab held still, so by the reduced mass the stretch of a bond to one of its atoms is too low, by up to about half where that atom is much the lighter. Reactants and products are each at their lowest found, and apart, from runs that aren't among those timed here. Atoms count as bonded within 1.22 times the sum of their covalent radii plus 0.1 Å, and hollows of different stacking aren't told apart.", "search": "The learned potential PET-MAD began 18 scans and 40 guesses with the bonds half made, and refined the lowest, which it also tried at 24 other places. Another learned potential climbed from 32 copies of the lowest tops. DFT tried 4 of the lowest paths, and a lower one may exist. Moves between sites and conformers are taken to be faster than the step. One calculator jumped between all these structures, which is the likely cause of any warning on its trajectory's energy.", "known_errors": ["Against 15 barriers of small molecules on Ru, Rh, Ir and NiAl, derived from measurements (three are those of functionals that match molecular beams, one of them RPBE), the mean absolute error was 0.41 eV (46% of the mean size) in rev-vdW-DF2, 0.50 (55%) in r²SCAN+rVV10, 0.35 (39%) in optB88-vdW and 0.16 (18%) in RPBE. On average rev-vdW-DF2 put the 7 from the gas 0.56 eV (77%) too low, the 5 splittings on the surface 0.29 eV (31%) too low and the 3 recombinations 0.28 eV (22%) too high. In rev-vdW-DF2, 29 differences between them of over 0.2 eV (0.87 on average) were 58% off, and 86% had the right sign. So rev-vdW-DF2 missed our pass mark (0.2 eV and 25%, with differences under 50% off and 85% right in sign). RPBE met it. Trends between faces are barely tested. No measured case had a halogen, a precursor or a large ligand, or was on Mo or a silicide.", "In all 26 whole reactions that were checked against tabulated enthalpies (of metal halides, carbonyls and RuO₄), all four methods put the way from the gaseous precursor to the film too far uphill, by a mean 1.6 to 1.9 eV a molecule (47% to 57% of the mean size). Their spread doesn't show this error, and how it's shared among the steps is unknown.", "A random 162 steps were searched again on PET-MAD alone, about three times as hard and from another seed. In rev-vdW-DF2 its top was over 0.1 eV lower (about 14% of a typical barrier) in 24, and that much higher in 11. Only 10 of the lower ones were converged saddles that lead to the products, and those were at most 0.5 eV lower.", "As a test of the program alone, VASP made r²SCAN+rVV10 single points on the same structures for 1099 steps of smaller fragments without spin. Its barriers differed from our DFT code's by a mean 0.004 eV (0.6% of their mean size), and by at most 0.03."], "outcome": "The top is a saddle that was converged on DFT's forces, with a negative curvature along its mode. DFT relaxations from its two sides gave the structures before and after it. Those could stop at 0.05 eV/Å, so either may be a shelf and no true minimum.", "top_above_the_reactants_eV": {"rev-vdW-DF2": 1.13, "r²SCAN+rVV10": 1.24, "optB88-vdW": 1.17, "RPBE": 1.18, "range": "0.11 eV, 9% of their mean size (0.11 eV without RPBE)"}, "reaction_energy_eV": {"rev-vdW-DF2": -0.1, "r²SCAN+rVV10": -0.08, "optB88-vdW": -0.11, "RPBE": -0.2, "range": "0.12 eV, 98% of their mean size (0.03 eV without RPBE)", "signs": "agree"}, "rates": {"about": "By transition-state theory, at kT/h over the highest in free energy of the top and the two sides, with no tunnelling, diffusion or count of equivalent paths. Where two fragments meet, a constant is per site, and is to be multiplied by both coverages. The adsorbate's atoms vibrate harmonically on a rigid slab, with imaginary modes and those under 50 cm⁻¹ raised to that, which understates the entropy of what is loosely bound.", "°C": [200, 300, 400], "forward": {"rev-vdW-DF2_zero_point_change_to_the_top_eV": -0.17, "rev-vdW-DF2_prefactor_over_the_top_at_300_°C_per_s": "1.5e+13", "log10_rate_constant_per_s": {"rev-vdW-DF2": [2.9, 4.7, 6.0], "r²SCAN+rVV10": [1.7, 3.8, 5.3], "optB88-vdW": [2.5, 4.4, 5.8], "RPBE": [2.4, 4.4, 5.7], "range": [1.2, 0.9, 0.7], "range_without_RPBE": [1.2, 0.9, 0.7]}}, "backward": {"rev-vdW-DF2_zero_point_change_to_the_top_eV": -0.25, "rev-vdW-DF2_prefactor_over_the_top_at_300_°C_per_s": "2.7e+13", "log10_rate_constant_per_s": {"rev-vdW-DF2": [2.8, 4.7, 6.1], "r²SCAN+rVV10": [1.9, 4.0, 5.5], "optB88-vdW": [2.3, 4.4, 5.8], "RPBE": [1.3, 3.5, 5.1], "range": [1.5, 1.2, 1.0], "range_without_RPBE": [0.9, 0.7, 0.6]}}}, "in_rev-vdW-DF2": {"apart": {"Ta((CH3)3CN)(N(CH3)2)2(NH)*": "Ta to 1 N and 2 Ta; H to 1 Ta; N to 1 Ta; N to 2 Ta", "Ta((CH3)3CN)(HN(CH3)2)(N(CH3)2)N*": "Ta to 1 N and 2 Ta; C to 1 Ta; N to 1 Ta; N to 2 Ta"}, "along_the_path": {"before": {"eV_against_the_top_on_the_structures_mesh": -0.93, "parting_N34–H35_Å": 1.04, "forming_N20–H35_Å": 2.83, "bonded": "Ta to 1 N and 2 Ta; N to 1 Ta; N to 2 Ta"}, "top": {"eV_against_the_top_on_the_structures_mesh": 0.0, "parting_N34–H35_Å": 1.27, "forming_N20–H35_Å": 1.41, "bonded": "Ta to 1 N and 2 Ta; N to 1 Ta; N to 2 Ta"}, "after": {"eV_against_the_top_on_the_structures_mesh": -1.01, "parting_N34–H35_Å": 2.39, "forming_N20–H35_Å": 1.03, "bonded": "Ta to 1 N and 2 Ta; N to 1 Ta; N to 2 Ta"}}, "at_the_top": {"bonds_to_the_slab_Å": {"Ta1–N(s)": [2.05], "Ta1–Ta(s)": [3.0, 3.06], "N15–Ta(s)": [2.13], "N34–Ta(s)": [2.07, 2.21]}, "own_bonds_Å": {"C2–C6": 1.53, "C6–C7": 1.53, "C6–C11": 1.54, "Ta1–N15": 1.95, "C6–N15": 1.49, "Ta1–N20": 2.21, "C16–N20": 1.46, "N20–C21": 1.47, "Ta1–N29": 2.02, "C25–N29": 1.46, "N29–C30": 1.44, "C30–H32": 1.14, "Ta1–N34": 2.07, "Ta1–H35": 2.09, "N34–H35": 1.27}, "bader_charge_e": -0.69, "bader_charges_e": {"Ta1": 2.39, "C2": 0.02, "C6": 0.36, "C7": 0.01, "C11": 0.0, "N15": -1.32, "C16": 0.34, "N20": -1.14, "C21": 0.31, "C25": 0.33, "N29": -1.12, "C30": 0.34, "N34": -1.54}, "work_function_eV": {"clean": 4.27, "with_it": 3.54}, "d_band_centre_of_the_bonded_atoms_when_clean_eV": 0.88, "largest_move_of_a_slab_atom_Å": 0.17, "wavenumbers_cm-1": "1360i 45 54 66 73 80 96 103 109 115 123 143 159 166 171 191 205 209 222 226 233 254 267 272 275 278 286 290 341 360 380 391 466 474 486 519 525 585 705 777 890 896 914 924 928 958 1005 1012 1032 1043 1052 1064 1093 1106 1117 1132 1151 1194 1204 1214 1229 1262 1327 1334 1340 1367 1372 1387 1395 1406 1411 1413 1418 1425 1427 1428 1435 1436 1440 1443 1449 1453 1461 1563 2461 2786 2876 2882 2911 2913 2915 2916 2923 2930 2937 2979 2994 2996 2998 3003 3005 3010 3024 3037 3054", "structure_Å": "Ta1 0.00 0.00 1.71; C2 0.96 -4.02 2.73; H3 0.89 -4.59 1.80; H4 1.98 -3.59 2.79; H5 0.82 -4.71 3.57; C6 -0.10 -2.91 2.77; C7 -1.50 -3.51 2.64; H8 -1.70 -4.21 3.46; H9 -1.60 -4.06 1.69; H10 -2.27 -2.72 2.67; C11 0.02 -2.18 4.12; H12 -0.18 -2.88 4.95; H13 1.02 -1.76 4.27; H14 -0.72 -1.36 4.19; N15 0.14 -1.94 1.67; C16 -1.17 1.64 4.31; H17 -0.18 2.08 4.24; H18 -1.92 2.44 4.45; H19 -1.19 1.01 5.22; N20 -1.48 0.84 3.12; C21 -2.82 0.26 3.24; H22 -2.88 -0.41 4.12; H23 -3.09 -0.32 2.35; H24 -3.59 1.05 3.38; C25 2.78 0.27 2.93; H26 3.26 0.68 3.84; H27 2.64 -0.81 3.05; H28 3.48 0.43 2.08; N29 1.51 0.94 2.67; C30 1.69 2.35 2.47; H31 2.21 2.84 3.32; H32 2.37 2.52 1.57; H33 0.74 2.87 2.28; N34 -1.50 0.92 0.62; H35 -1.59 1.36 1.81; Ta(s) -0.32 0.74 -1.25; Ta(s) 0.58 -2.04 -0.41; N(s) 1.18 -0.06 0.03; Ta(s) -3.03 1.72 -0.50"}}, "run_times": ["a search for a fragment's poses with the learned potential PET-MAD (203 atoms): 2,323 s on 16 vCPUs (AMD EPYC).", "a search for a step's saddles with the learned potential PET-MAD (203 atoms): 4,178 s on 16 vCPUs (Intel Xeon).", "rev-vdW-DF2 search for a saddle and its ends in our DFT code, with the learned potential PET-MAD choosing the steps, 2 runs (203 atoms): 4,436 to 9,432 s each on 16 vCPUs (AMD EPYC, Intel Xeon).", "rev-vdW-DF2 relaxation of a slab in our DFT code (168 atoms): 202 s on 16 vCPUs (Intel Xeon).", "a run of our DFT code that needed more memory, 2 runs (168 to 203 atoms): 304 to 312 s each on 16 vCPUs (AMD EPYC, Intel Xeon).", "rev-vdW-DF2 single point on a slab in our DFT code, with a search for lower electronic states, 2 runs (168 to 203 atoms): 890 to 1,142 s each on 32 vCPUs (AMD EPYC).", "r²SCAN+rVV10 single point on a slab in our DFT code, with a search for lower electronic states, 2 runs (168 to 203 atoms): 799 to 1,000 s each on 16 vCPUs (Intel Xeon).", "optB88-vdW single point on a slab in our DFT code, with a search for lower electronic states, 2 runs (168 to 203 atoms): 341 to 496 s each on 16 vCPUs (Intel Xeon).", "RPBE single point on a slab in our DFT code, with a search for lower electronic states, 2 runs (168 to 203 atoms): 431 to 636 s each on 16 vCPUs (Intel Xeon).", "rev-vdW-DF2 single point on a slab in our DFT code, with a search for lower electronic states (168 atoms): 192 s on 16 vCPUs (AMD EPYC).", "searches for saddles and their ends with a learned potential, and not DFT (203 atoms): 39 s on one shared H100.", "rev-vdW-DF2 force constants of an adsorbate by finite differences in our DFT code, 6 runs (203 atoms): 3,495 to 13,682 s each on 16 vCPUs (AMD EPYC, Intel Xeon)."]}